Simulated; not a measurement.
{"formula": "LuBi3O6", "space_group": "R-3", "property": "Seebeck coefficient against doping and temperature", "of": {"carriers": "holes"}, "method": {"name": "Boltzmann equation at a constant relaxation time, on r²SCAN's bands with spin–orbit coupling", "program": "The DFT code and BoltzTraP2 26.3.1", "known_error": "In our only tests with gaps over 1 eV in r²SCAN, on three oxides and TiCoSb, whose gaps reach 2.2 eV, it fell short of all 14 measured coefficients, typically by a third."}, "notes": ["BoltzTraP2 interpolated the bands from 105 k-points that symmetry leaves distinct, and misses further points near the edges by about 1 meV.", "Each mass is that of one parabolic band with as many holes and the same conductivity or Seebeck coefficient.", "The values without an axis are for grains of all orientations side by side.", "While one sign of carrier conducts, the coefficient depends on how the relaxation time changes with energy, and not on its length. The second set of values has scattering in proportion to the density of states, which in doped crystals missed measurements by more, nearly always falling short, and sometimes had the wrong sign.", "The highest power factor is sought among the dopings of 10¹⁷ to 10²¹ per cm³ that give the coefficient the carriers' own sign, and leave the Fermi level within 0.5 eV of the gap.", "Doping only moves the Fermi level in the static crystal's bands, which is crude at 10²¹ per cm³. Phonon drag and polarons are left out, and whether the crystal can be so doped or so heated isn't calculated.", "The remaining notes are on the crystal's structure and ground state.", "With spin–orbit coupling a gap in r²SCAN is usually too narrow, so it needn't be nearer the real one than the gap without."], "structure": {"cell": {"a": 10.336, "c": 10.951}, "sites": [["Lu", "3a", 0, 0, 0], ["Lu", "3b", 0, 0, 0.5], ["Bi", "18f", 0.0494, 0.257, 0.2058], ["O", "18f", 0.021, 0.1737, 0.869], ["O", "18f", 0.0526, 0.202, 0.3921]], "relaxed_in": "r²SCAN", "starting_structure": "a calculated one from the Materials Project"}, "values": {"net_doping_per_cm3": [1e+18, 1e+19, 1e+20, 1e+21], "seebeck_coefficient_microvolt_per_K": {"300 K": [666, 468, 273, 93], "600 K": [738, 540, 342, 147], "900 K": [778, 580, 382, 186]}, "seebeck_coefficient_with_scattering_by_density_of_states_microvolt_per_K": {"300 K": [599, 401, 208, 40], "600 K": [693, 494, 297, 111], "900 K": [746, 547, 349, 158]}, "seebeck_coefficient_by_axis_microvolt_per_K": {"a": {"300 K": [667, 469, 274, 94], "600 K": [740, 542, 344, 150], "900 K": [780, 582, 384, 188]}, "c": {"300 K": [660, 462, 267, 86], "600 K": [726, 527, 329, 132], "900 K": [766, 567, 369, 172]}}, "conductivity_over_relaxation_time_1e18_per_ohm_m_s": {"300 K": [0.014, 0.14, 1.4, 9.9], "600 K": [0.008, 0.08, 0.78, 6.4], "900 K": [0.0055, 0.055, 0.54, 4.7]}, "conductivity_over_relaxation_time_by_axis_1e18_per_ohm_m_s": {"a": {"300 K": [0.018, 0.18, 1.8, 13], "600 K": [0.01, 0.1, 1.0, 8.3], "900 K": [0.0072, 0.072, 0.71, 6.2]}, "c": {"300 K": [0.006, 0.06, 0.58, 4.0], "600 K": [0.0032, 0.032, 0.31, 2.4], "900 K": [0.002, 0.02, 0.2, 1.7]}}, "fermi_level_below_the_valence_band_top_eV": {"300 K": [-0.14, -0.08, -0.02, 0.06], "600 K": [-0.35, -0.23, -0.11, 0.02], "900 K": [-0.57, -0.4, -0.22, -0.02]}, "conductivity_mass_in_electron_masses": {"300 K": [2.0, 2.0, 2.1, 2.8], "600 K": [3.5, 3.5, 3.6, 4.4], "900 K": [5.1, 5.1, 5.2, 6.0]}, "seebeck_mass_in_electron_masses": {"300 K": [3.8, 3.8, 3.8, 3.3], "600 K": [3.3, 3.3, 3.3, 3.0], "900 K": [3.0, 3.0, 3.0, 2.8]}, "highest_power_factor_over_relaxation_time_1e10_W_per_m_K2_s": {"300 K": 13, "600 K": 15, "900 K": 16}, "doping_at_that_power_factor_per_cm3": {"300 K": 3e+20, "600 K": 6e+20, "900 K": 9e+20}, "seebeck_coefficient_at_that_power_factor_microvolt_per_K": {"300 K": 177, "600 K": 192, "900 K": 192}, "gap_of_these_bands_eV": 2.5}, "ground_state": {"method": "r²SCAN", "program": "dft", "energy_above_hull_meV_per_atom": 67, "magnetic_order": "none"}, "notes_on_the_results": {"notes": ["The bands have a gap of 2.50 eV, against a gap of 2.75 eV without spin–orbit coupling.", "Within 0.3 eV of their top, the valence bands have maxima at the zone-boundary point k = (0.5, 0.5, 0) (3 valleys), at Γ (one valley, 0.01 eV lower), at the zone-boundary point k = (0, 1, 0.5) (one valley, 0.16 eV lower) and at Γ (one valley, 0.18 eV lower). Here k is in the reciprocal axes of the conventional cell. Valleys with a barrier of under 15 meV between them count as one.", "The remaining notes are on the crystal's structure and ground state.", "Without spin–orbit coupling, a wide gap in r²SCAN of an oxide of Bi is typically within about 10% of the measured edge of absorption."]}, "run_times": {"this_property": ["r²SCAN+SOC single point with band energies, 2 runs (20 atoms, 54 k-points): 32 s (bands at 26 k-points) and 90 s (bands at 111 k-points) on 16 vCPUs (AMD EPYC).", "BoltzTraP2, band interpolation and Boltzmann transport (20 atoms, 16 bands, 105 irreducible k-points): 5 s on 4 vCPUs (AMD EPYC).", "BoltzTraP2, band interpolation and search for valleys (20 atoms, 16 bands, 105 irreducible k-points): 2 s on 4 vCPUs (AMD EPYC).", "Together these used 33 vCPU-minutes."]}}